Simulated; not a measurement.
{"formula": "Rb2HgNp3S8", "space_group": "R3m", "property": "effective masses", "method": {"name": "r²SCAN+rVV10 without spin–orbit coupling or phonons, as the bare bands' conductivity masses, averaged over each edge's carriers at 300 K", "program": "The DFT code and BoltzTraP2 26.3.1"}, "notes": ["A carrier's mass is the harmonic mean over directions.", "The distance to the next band is the least at one k-point, among the states within 0.1 eV of the edge.", "The masses are averaged over magnetic domains.", "The moments are held in their order, which a real crystal may have lost at 300 K. Another order, even of nearly the same energy, can halve or double a heavy mass.", "Values are capped at 50 mₑ. A heavier mass is only rough, and the interpolation's noise can make it far too light.", "In reality an actinide's 5f bands are much changed by spin–orbit coupling and by correlation, which are left out, so the figures for any edge that is made of them are only a rough guide.", "The remaining notes are on the crystal's structure and ground state.", "A partly filled 5f shell has several states in r²SCAN, and a calculation can end in one that is up to 0.1 eV per atom above the lowest, with another gap and another ranking of the magnetic orders.", "The ground state's moments on neptunium are the spins alone, without the orbital moments that spin–orbit coupling brings. The real moments on neptunium, and their order, may be quite different, or they may vanish.", "r²SCAN puts the filled 5f levels of neptunium too high and the empty ones too low, so the real gap may be much wider than r²SCAN's.", "r²SCAN+rVV10 can choose the wrong magnetic order, or give one to a crystal that really has none."], "caution": "Some of these results are doubtful; see the notes after them.", "values": {"electron_mass_mₑ": 11, "electron_masses_by_direction_mₑ": {"in the ab plane": 7.4, "along c": "over 50"}, "electron_density_of_states_mass_mₑ": 6.1, "effective_density_of_conduction_states_at_300_K_per_cm3": 3.8e+20, "distance_to_the_next_conduction_band_of_its_spin_eV": 0.06, "hole_mass_mₑ": 19, "hole_masses_by_direction_mₑ": {"in the ab plane": 18, "along c": 20}, "hole_density_of_states_mass_mₑ": 9.8, "effective_density_of_valence_states_at_300_K_per_cm3": 7.7e+20, "distance_to_the_next_valence_band_of_its_spin_eV": 0.01}, "structure": {"cell": {"a": 8.067, "c": 24.118}, "sites": [["Rb", "3a", 0, 0, 0], ["Rb", "3a", 0, 0, 0.3536], ["Hg", "3a", 0, 0, 0.5485], ["Np", "9b", 0.1677, 0.8323, 0.8277], ["S", "3a", 0, 0, 0.221], ["S", "3a", 0, 0, 0.7701], ["S", "9b", 0.1566, 0.8434, 0.1044], ["S", "9b", 0.1781, 0.8219, 0.5599]], "relaxed_in": "r²SCAN+rVV10", "starting_structure": "a calculated one from the Alexandria database"}, "ground_state": {"method": "r²SCAN+rVV10", "program": "dft", "energy_above_hull_meV_per_atom": 78, "magnetic_order": "antiferromagnetic"}, "notes_on_the_results": {"notes": ["Electrons: 7.38 mₑ in the ab plane and 190 along c, with a harmonic mean of 10.9. Their density-of-states mass, with all bands and valleys, is 6.11 mₑ. At the edge's own wavevector, the next band of its spin lies 0.23 eV higher. Among the states within 0.1 eV of the edge, that vertical distance falls to about 0.06 eV.", "The gap of these bands, 1.04 eV, is well under HSE06's, 2.30, so their edges may be other states than the real ones, or have other shapes.", "The magnetic cell is twice as large as the crystal's primitive cell. That folds the bands, so the next band can be the same one, brought from another wavevector.", "The remaining notes are on the crystal's structure and ground state.", "The crystal's relaxation moved far from the starting structure."], "on_the_method": {"known_error": "We have no test on magnets or on bands as narrow as its electrons' and holes', whose masses depend strongly on the functional, and whose real carriers often hop as small polarons."}}, "run_times": {"this_property": ["r²SCAN+rVV10 single point with band energies, 6 runs (28 atoms, 50 k-points, spin-polarised): from 3.9 min (bands at 1 k-point) to 11 min (bands at 126 k-points) on 16 vCPUs (AMD EPYC), summing to 47 min.", "BoltzTraP2, band interpolation and Boltzmann transport (28 atoms, 28 bands, 159 irreducible k-points): 6 s on 4 vCPUs (AMD EPYC).", "Together these used 13 vCPU-hours."]}}